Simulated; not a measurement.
{"series": "Wet etching by HF, with no further water molecules: Si–OSiH₃, with OH or OSiH₃ on the centre", "what_changes": "the number of OSiH₃ groups on the centre", "about": "These values are gathered from the members' own records, and the series may have further members that aren't given here. A pair of members is compared in the methods that have both. The methods disagree on it if two put it in opposite orders, each by more than any stated margin, and it's otherwise too close to tell if one is within that margin. Signs are counted likewise. A percentage is null where the mean size is within the margin. Agreement between methods doesn't show that they're right.", "quantities": [{"quantity": "the free-energy barrier at 25 °C, in kJ/mol, as the largest rise from the separate reactants, their complex or an intermediate", "methods_and_checks": ["Each cluster is a free molecule, whose name gives the bond that breaks after a dash, or as atoms 1 and 2 of its SMILES, and one step's rate isn't a film's etch rate. The functionals' values are def2-TZVPD single points by PySCF 2.15.1, in SMD water unless another continuum is named, on B3LYP-D4's structures, which a learned potential proposed, and with B3LYP-D4's vibrations. Any CCSD(T) is Psi4 1.11's DLPNO, with MP2's correction to the basis limit and ωB97M-V's solvation. The separate reactants are the cluster alone, and the etchant with its waters, each at 1 mol/L but for water, which is pure. Every method's barrier is along the path whose top is the lowest found by ωB97M-V, though it may start from a minimum beside that path, and every method's highest free energy is on that same path, which needn't be the lowest by the other methods. These calculations missed their check against measurements. ωB97M-V's barriers are 13 kJ/mol (17%) off on average for molecules in water, and order 49 of 53 clearly different pairs rightly, but its differences are about as far off as the measured ones are large. Against films' etch rates it's 27 kJ/mol (30%) off for Si, Ge and their compounds, and 44 (54%) too low for metals' oxides. It orders only 24 of 35 clear pairs of films rightly, and wrongly makes nitride faster than silica in dilute HF, and Ge slower than Si in H₂O₂."], "members": [{"member": "Si(OH)₃–OSiH₃", "note": "Associative.", "ωB97M-V": 96.0, "PBE0-D3(BJ)": 97.9, "r²SCAN-D4": 89.9, "LC-ωPBE-D3(BJ)": 97.9, "CCSD(T)": 107.4, "ωB97M-V in C-PCM": 101.2}, {"member": "Si(OSiH₃)(OH)₂–OSiH₃", "note": "Associative.", "ωB97M-V": 98.6, "PBE0-D3(BJ)": 102.6, "r²SCAN-D4": 93.0, "LC-ωPBE-D3(BJ)": 101.9, "CCSD(T)": 110.8, "ωB97M-V in C-PCM": 104.7}], "agreement": {"margin": 4.0, "all methods": {"on_each_member's_sign": {"agree": 2, "disagree": 0}, "on_each_pair's_order": {"agree": 0, "disagree": 0, "too_close_to_tell": 1}}, "PBE0-D3(BJ) against ωB97M-V": {"on_each_member's_sign": {"agree": 2, "disagree": 0}, "on_each_pair's_order": {"agree": 0, "disagree": 0, "too_close_to_tell": 1}, "mean_difference": 2.95, "mean_absolute_difference_as_percent_of_the_mean_size": 3.0, "mean_absolute_difference_in_changes_between_members_as_percent_of_their_mean_size": null}, "r²SCAN-D4 against ωB97M-V": {"on_each_member's_sign": {"agree": 2, "disagree": 0}, "on_each_pair's_order": {"agree": 0, "disagree": 0, "too_close_to_tell": 1}, "mean_difference": -5.85, "mean_absolute_difference_as_percent_of_the_mean_size": 6.0, "mean_absolute_difference_in_changes_between_members_as_percent_of_their_mean_size": null}, "LC-ωPBE-D3(BJ) against ωB97M-V": {"on_each_member's_sign": {"agree": 2, "disagree": 0}, "on_each_pair's_order": {"agree": 0, "disagree": 0, "too_close_to_tell": 1}, "mean_difference": 2.6, "mean_absolute_difference_as_percent_of_the_mean_size": 2.7, "mean_absolute_difference_in_changes_between_members_as_percent_of_their_mean_size": null}, "CCSD(T) against ωB97M-V": {"on_each_member's_sign": {"agree": 2, "disagree": 0}, "on_each_pair's_order": {"agree": 0, "disagree": 0, "too_close_to_tell": 1}, "mean_difference": 11.8, "mean_absolute_difference_as_percent_of_the_mean_size": 12.1, "mean_absolute_difference_in_changes_between_members_as_percent_of_their_mean_size": null}, "ωB97M-V in C-PCM against ωB97M-V": {"on_each_member's_sign": {"agree": 2, "disagree": 0}, "on_each_pair's_order": {"agree": 0, "disagree": 0, "too_close_to_tell": 1}, "mean_difference": 5.65, "mean_absolute_difference_as_percent_of_the_mean_size": 5.8, "mean_absolute_difference_in_changes_between_members_as_percent_of_their_mean_size": null}}}, {"quantity": "the path's highest free energy above the separate reactants at 25 °C, in kJ/mol", "methods_and_checks": ["Each cluster is a free molecule, whose name gives the bond that breaks after a dash, or as atoms 1 and 2 of its SMILES, and one step's rate isn't a film's etch rate. The functionals' values are def2-TZVPD single points by PySCF 2.15.1, in SMD water unless another continuum is named, on B3LYP-D4's structures, which a learned potential proposed, and with B3LYP-D4's vibrations. Any CCSD(T) is Psi4 1.11's DLPNO, with MP2's correction to the basis limit and ωB97M-V's solvation. The separate reactants are the cluster alone, and the etchant with its waters, each at 1 mol/L but for water, which is pure. Every method's barrier is along the path whose top is the lowest found by ωB97M-V, though it may start from a minimum beside that path, and every method's highest free energy is on that same path, which needn't be the lowest by the other methods. These calculations missed their check against measurements. ωB97M-V's barriers are 13 kJ/mol (17%) off on average for molecules in water, and order 49 of 53 clearly different pairs rightly, but its differences are about as far off as the measured ones are large. Against films' etch rates it's 27 kJ/mol (30%) off for Si, Ge and their compounds, and 44 (54%) too low for metals' oxides. It orders only 24 of 35 clear pairs of films rightly, and wrongly makes nitride faster than silica in dilute HF, and Ge slower than Si in H₂O₂."], "members": [{"member": "Si(OH)₃–OSiH₃", "ωB97M-V": 96.0, "PBE0-D3(BJ)": 97.9, "r²SCAN-D4": 89.9, "LC-ωPBE-D3(BJ)": 97.9, "CCSD(T)": 107.4, "ωB97M-V in C-PCM": 101.2}, {"member": "Si(OSiH₃)(OH)₂–OSiH₃", "ωB97M-V": 98.6, "PBE0-D3(BJ)": 102.6, "r²SCAN-D4": 93.0, "LC-ωPBE-D3(BJ)": 101.9, "CCSD(T)": 110.8, "ωB97M-V in C-PCM": 104.7}], "agreement": {"margin": 4.0, "all methods": {"on_each_member's_sign": {"agree": 2, "disagree": 0}, "on_each_pair's_order": {"agree": 0, "disagree": 0, "too_close_to_tell": 1}}, "PBE0-D3(BJ) against ωB97M-V": {"on_each_member's_sign": {"agree": 2, "disagree": 0}, "on_each_pair's_order": {"agree": 0, "disagree": 0, "too_close_to_tell": 1}, "mean_difference": 2.95, "mean_absolute_difference_as_percent_of_the_mean_size": 3.0, "mean_absolute_difference_in_changes_between_members_as_percent_of_their_mean_size": null}, "r²SCAN-D4 against ωB97M-V": {"on_each_member's_sign": {"agree": 2, "disagree": 0}, "on_each_pair's_order": {"agree": 0, "disagree": 0, "too_close_to_tell": 1}, "mean_difference": -5.85, "mean_absolute_difference_as_percent_of_the_mean_size": 6.0, "mean_absolute_difference_in_changes_between_members_as_percent_of_their_mean_size": null}, "LC-ωPBE-D3(BJ) against ωB97M-V": {"on_each_member's_sign": {"agree": 2, "disagree": 0}, "on_each_pair's_order": {"agree": 0, "disagree": 0, "too_close_to_tell": 1}, "mean_difference": 2.6, "mean_absolute_difference_as_percent_of_the_mean_size": 2.7, "mean_absolute_difference_in_changes_between_members_as_percent_of_their_mean_size": null}, "CCSD(T) against ωB97M-V": {"on_each_member's_sign": {"agree": 2, "disagree": 0}, "on_each_pair's_order": {"agree": 0, "disagree": 0, "too_close_to_tell": 1}, "mean_difference": 11.8, "mean_absolute_difference_as_percent_of_the_mean_size": 12.1, "mean_absolute_difference_in_changes_between_members_as_percent_of_their_mean_size": null}, "ωB97M-V in C-PCM against ωB97M-V": {"on_each_member's_sign": {"agree": 2, "disagree": 0}, "on_each_pair's_order": {"agree": 0, "disagree": 0, "too_close_to_tell": 1}, "mean_difference": 5.65, "mean_absolute_difference_as_percent_of_the_mean_size": 5.8, "mean_absolute_difference_in_changes_between_members_as_percent_of_their_mean_size": null}}}, {"quantity": "the free energy of the whole reaction with the neutral reagent, between separate molecules with no explicit water at 25 °C, in kJ/mol", "methods_and_checks": ["Each cluster is a free molecule, whose name gives the bond that breaks after a dash, or as atoms 1 and 2 of its SMILES, and one step's rate isn't a film's etch rate. The functionals' values are def2-TZVPD single points by PySCF 2.15.1, in SMD water unless another continuum is named, on B3LYP-D4's structures, which a learned potential proposed, and with B3LYP-D4's vibrations. Any CCSD(T) is Psi4 1.11's DLPNO, with MP2's correction to the basis limit and ωB97M-V's solvation. The separate reactants are the cluster alone, and the etchant with its waters, each at 1 mol/L but for water, which is pure.", "Against eight measured equilibria, ωB97M-V's net reactions are 28 kJ/mol (109%) too favourable for the four in which HF replaces a borate's OH, and 6 (47%) off on average for the rest.", "Against the NBS tables (Wagman et al., J. Phys. Chem. Ref. Data 11, Suppl. 2, 1982), ωB97M-V in SMD hydrates a lone HF 14 kJ/mol (43%) too weakly, and a water 4 kJ/mol (16%) too strongly, which by itself makes the side with HF too high."], "members": [{"member": "Si(OH)₃–OSiH₃", "ωB97M-V": -29.5, "PBE0-D3(BJ)": -27.8, "r²SCAN-D4": -32.4, "LC-ωPBE-D3(BJ)": -26.5, "CCSD(T)": -28.0, "ωB97M-V in C-PCM": -26.4}, {"member": "Si(OSiH₃)(OH)₂–OSiH₃", "ωB97M-V": -26.8, "PBE0-D3(BJ)": -24.6, "r²SCAN-D4": -29.7, "LC-ωPBE-D3(BJ)": -23.0, "CCSD(T)": -25.6, "ωB97M-V in C-PCM": -24.1}], "agreement": {"margin": 4.0, "all methods": {"on_each_member's_sign": {"agree": 2, "disagree": 0}, "on_each_pair's_order": {"agree": 0, "disagree": 0, "too_close_to_tell": 1}}, "PBE0-D3(BJ) against ωB97M-V": {"on_each_member's_sign": {"agree": 2, "disagree": 0}, "on_each_pair's_order": {"agree": 0, "disagree": 0, "too_close_to_tell": 1}, "mean_difference": 1.95, "mean_absolute_difference_as_percent_of_the_mean_size": 6.9, "mean_absolute_difference_in_changes_between_members_as_percent_of_their_mean_size": null}, "r²SCAN-D4 against ωB97M-V": {"on_each_member's_sign": {"agree": 2, "disagree": 0}, "on_each_pair's_order": {"agree": 0, "disagree": 0, "too_close_to_tell": 1}, "mean_difference": -2.9, "mean_absolute_difference_as_percent_of_the_mean_size": 10.3, "mean_absolute_difference_in_changes_between_members_as_percent_of_their_mean_size": null}, "LC-ωPBE-D3(BJ) against ωB97M-V": {"on_each_member's_sign": {"agree": 2, "disagree": 0}, "on_each_pair's_order": {"agree": 0, "disagree": 0, "too_close_to_tell": 1}, "mean_difference": 3.4, "mean_absolute_difference_as_percent_of_the_mean_size": 12.1, "mean_absolute_difference_in_changes_between_members_as_percent_of_their_mean_size": null}, "CCSD(T) against ωB97M-V": {"on_each_member's_sign": {"agree": 2, "disagree": 0}, "on_each_pair's_order": {"agree": 0, "disagree": 0, "too_close_to_tell": 1}, "mean_difference": 1.35, "mean_absolute_difference_as_percent_of_the_mean_size": 4.8, "mean_absolute_difference_in_changes_between_members_as_percent_of_their_mean_size": null}, "ωB97M-V in C-PCM against ωB97M-V": {"on_each_member's_sign": {"agree": 2, "disagree": 0}, "on_each_pair's_order": {"agree": 0, "disagree": 0, "too_close_to_tell": 1}, "mean_difference": 2.9, "mean_absolute_difference_as_percent_of_the_mean_size": 10.3, "mean_absolute_difference_in_changes_between_members_as_percent_of_their_mean_size": null}}}]}